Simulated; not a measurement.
{"material": "amorphous SiO₂/largely crystalline HfO₂ with an oxide layer of 75% Ga and 25% Sn", "family": "dipole layers between amorphous silica and largely crystalline hafnia", "design": {"dopant": "Ga", "codopant": "Sn", "share": 25}, "added_cations_1e14_per_cm2": {"Ga": 5.44, "Sn": 1.81}, "method": "Learned potentials made this structure. NEP89 quenched the two films, and PET-MAD relaxed them, and then, with every mass set to 25 u, melted the middle of the stack at 5000 K, held it at 3200 K for 4.5 ps, cooled it to 1400 K in 9 ps and then to 100 K, and relaxed it. r²SCAN at 500 eV (PAW, Γ point, dipole correction) then relaxed it for up to 12 steps, towards 0.12 eV/Å. Atoms tagged 0 stayed where the potentials put them, and those tagged 2 moved as one body. The undoped stacks' and crystalline oxides' values were calculated beforehand in the DFT code, with the same PAW files. A threshold shift is the vacuum step of a blank, which is the same stack with a layer of HfO₂, less this stack's.", "check_against_measurements": "This method missed its check: for six elements, differences between mean shifts were 0.32 V off, where 0.25 was allowed and predicting no change gives 0.44. That supports a large change's direction, and not its size. The other quantities are unchecked. No measured shift was compared for Ga. No measured shift was compared for Sn.", "limits": "There is no silicon channel, gate metal or fixed charge, and the layer was put at the interface by hand. The potentials have no explicit long-range electrostatics. PET-MAD's energies favour large dipoles more than r²SCAN's do, so it probably exaggerates differences between layers. The slab's free faces can set its gap. The melt's height is fixed by an assumed volume for each oxide, which the added thickness mostly repeats.", "note": "This is one small glass. Its step scatters from glass to glass by 0.6 to 1.2 V, depending on the layer, so only the mean of many is a prediction. A state's shares are as the DFT code divides it among the atoms, and another division would give other shares.", "zero_of_the_shifts": "The blank only adds HfO₂ to HfO₂, which should shift nothing, yet its vacuum step lies 0.26 ± 0.05 V from that of the stack with no layer, for an unknown cause. So the zero of these shifts is unsure by about that much, and those from the blank were mostly more negative than the measured ones.", "threshold_shift_of_all_cells_V": {"mean": 0.078, "standard_error": 0.067, "cells": 119, "mean_from_the_stack_with_no_layer": 0.344}, "r2SCAN": {"vacuum_step_hafnia_less_silica_eV": -1.21, "slab_gap_eV": 3.038, "highest_filled_state_shares": {"O": 0.94, "Si": 0.0, "Hf": 0.06, "Ga": 0.0, "Sn": 0.0}, "lowest_empty_state_shares": {"O": 0.58, "Si": 0.04, "Hf": 0.05, "Ga": 0.09, "Sn": 0.23}, "threshold_shift_V": -0.464, "largest_force_left_eV_per_angstrom": 0.72, "dopants": {"Ga": {"effective_coordination_number": 4.14, "oxygen_bond_angstrom": 1.878, "share_of_its_oxygens_on_Si": 0.3, "share_of_its_oxygens_on_Hf": 0.6}, "Sn": {"effective_coordination_number": 4.84, "oxygen_bond_angstrom": 2.027, "share_of_its_oxygens_on_Si": 0.4, "share_of_its_oxygens_on_Hf": 0.3}}, "Si_O_Si_bridges": 43, "oxygens_on_one_Si": 10, "O_O_bonds": 0}, "structure_from_the_learned_potentials": {"cell_angstrom": [10.5, 10.5, 29.0], "elements": "O O O Si O O O Si Si Si O O O O Si O O O O O O O O O O Si Si O O O Si Si O Si O O Si O O O Si Si Si O Si O O Si O O O O O O O O Si O Si O O Si Si O Si O Si Si O Si O O O Hf O O Hf O O Hf O O O Hf O O Hf Hf Hf O O Hf Hf O O O Hf Hf O O O O O O O Hf O Hf Hf Hf O O O O O O O Hf O O Hf O O Hf O Hf O O O Hf Hf O Hf O O O O O O O O Hf Hf O O Ga O O O Ga O O O O O Ga Ga Ga Sn Sn O Ga O O O", "tags": "100111011010110110000010100110101110001000001010011100100010110000110111221221111112122221112211212222122111121212221111221121111111212112222121111111111111111111111", "positions_angstrom": [[6.47, 1.451, 11.559], [8.244, 7.063, 5.204], [1.873, 1.411, 7.023], [2.168, 3.555, 11.41], [7.9, 5.068, 15.562], [2.415, 6.321, 10.223], [1.326, 9.439, 7.292], [6.228, 5.319, 10.305], [10.116, 2.777, 9.672], [7.905, 9.722, 8.499], [8.804, 3.129, 12.976], [9.821, 8.393, 6.482], [4.199, 5.814, 12.497], [0.522, 1.598, 13.003], [4.308, 3.884, 6.412], [4.569, 10.421, 10.711], [3.411, 3.99, 10.483], [9.495, 9.501, 8.829], [7.973, 9.884, 5.288], [5.726, 4.216, 5.689], [7.394, 2.097, 5.556], [3.8, 10.243, 7.517], [2.323, 10.304, 12.234], [7.485, 3.846, 7.605], [7.373, 5.874, 9.321], [7.238, 3.66, 5.993], [0.405, 1.994, 6.772], [9.474, 1.763, 10.775], [5.838, 3.757, 9.968], [1.698, 5.361, 7.759], [3.766, 6.621, 11.118], [2.68, 9.256, 8.14], [1.054, 3.136, 10.309], [3.212, 9.642, 11.072], [8.56, 0.642, 13.097], [7.784, 0.582, 7.618], [1.443, 4.853, 6.228], [3.001, 4.612, 5.718], [5.824, 3.976, 13.842], [8.394, 4.509, 5.214], [8.338, 4.94, 8.463], [3.43, 1.327, 7.413], [1.965, 6.646, 8.698], [0.536, 7.417, 8.755], [6.149, 10.421, 11.096], [4.382, 4.26, 8.016], [9.286, 4.157, 9.512], [0.031, 8.687, 7.885], [7.431, 8.528, 7.461], [2.354, 9.617, 9.689], [6.377, 9.284, 12.21], [6.163, 6.658, 14.077], [0.649, 3.451, 6.136], [0.347, 5.81, 5.425], [7.021, 9.928, 9.805], [4.195, 2.248, 6.325], [9.213, 5.822, 5.74], [9.158, 5.789, 7.367], [5.706, 5.459, 13.112], [9.852, 1.128, 5.892], [3.584, 8.152, 11.582], [2.099, 1.154, 13.109], [8.248, 0.815, 6.065], [3.086, 7.684, 8.079], [8.273, 8.459, 6.045], [10.147, 2.132, 8.168], [1.506, 4.964, 14.028], [4.373, 3.371, 9.36], [3.798, 1.894, 8.885], [9.534, 1.762, 12.409], [7.41, 8.972, 14.794], [5.006, 6.365, 10.108], [9.181, 0.982, 21.52], [5.257, 9.818, 22.221], [9.368, 2.618, 18.522], [3.984, 2.676, 23.419], [5.456, 6.139, 21.908], [4.388, 5.952, 19.611], [9.539, 7.797, 20.96], [2.953, 4.408, 19.61], [4.427, 2.783, 19.64], [4.378, 0.414, 17.262], [1.722, 8.041, 16.693], [2.877, 7.702, 23.165], [2.386, 3.824, 14.731], [1.089, 4.352, 21.726], [5.35, 2.606, 21.878], [7.811, 0.939, 23.057], [0.419, 6.348, 21.708], [7.501, 9.426, 19.395], [7.021, 2.137, 19.536], [8.397, 0.679, 18.804], [2.637, 4.355, 23.028], [3.438, 9.656, 23.614], [8.976, 3.815, 21.189], [7.181, 6.914, 20.863], [0.018, 2.55, 21.985], [0.727, 9.521, 17.907], [6.056, 8.087, 22.71], [6.905, 5.926, 23.406], [3.843, 4.259, 21.383], [6.371, 4.324, 21.501], [1.946, 6.408, 14.75], [8.771, 9.46, 23.019], [1.182, 8.297, 22.256], [7.413, 7.065, 15.614], [0.388, 4.947, 17.246], [5.748, 9.387, 18.102], [8.035, 3.862, 19.268], [8.032, 7.561, 22.58], [6.556, 3.812, 17.697], [9.18, 2.609, 23.538], [1.213, 0.958, 17.261], [1.506, 2.685, 23.591], [1.607, 6.11, 23.469], [1.161, 0.693, 22.05], [10.083, 10.155, 19.552], [8.357, 7.564, 19.105], [2.635, 0.996, 14.601], [4.476, 5.718, 15.978], [10.268, 9.789, 21.457], [3.91, 7.729, 21.507], [9.342, 0.003, 17.182], [5.455, 2.13, 18.134], [6.194, 10.496, 23.796], [3.502, 7.464, 15.826], [1.898, 9.047, 19.385], [1.31, 3.062, 19.651], [6.77, 0.589, 17.596], [3.406, 7.758, 19.525], [0.794, 3.011, 17.724], [9.304, 7.356, 15.184], [7.943, 4.252, 22.904], [4.199, 8.049, 17.636], [6.474, 0.878, 21.492], [1.819, 6.248, 20.123], [9.97, 7.802, 17.884], [6.704, 2.691, 23.387], [9.335, 5.985, 22.916], [3.86, 0.88, 21.542], [4.062, 5.967, 23.427], [0.296, 6.604, 16.26], [2.736, 1.075, 23.189], [0.117, 9.92, 14.812], [4.817, 2.768, 16.106], [10.343, 0.844, 15.852], [6.718, 5.37, 11.837], [8.454, 5.668, 18.723], [2.81, 2.343, 12.259], [5.86, 9.408, 13.923], [10.451, 5.04, 14.482], [2.774, 3.828, 17.655], [6.96, 7.763, 17.466], [5.526, 0.753, 14.211], [1.608, 4.716, 12.407], [9.139, 3.747, 14.83], [3.554, 4.157, 16.045], [6.47, 3.869, 15.828], [6.869, 2.057, 13.398], [9.221, 9.078, 13.65], [7.597, 2.513, 15.196], [4.192, 0.948, 15.517], [4.91, 9.26, 19.877], [10.262, 2.644, 15.815], [4.412, 8.877, 14.872]]}, "structure_after_r2SCAN": {"cell_angstrom": [10.5, 10.5, 29.0], "elements": "O O O Si O O O Si Si Si O O O O Si O O O O O O O O O O Si Si O O O Si Si O Si O O Si O O O Si Si Si O Si O O Si O O O O O O O O Si O Si O O Si Si O Si O Si Si O Si O O O Hf O O Hf O O Hf O O O Hf O O Hf Hf Hf O O Hf Hf O O O Hf Hf O O O O O O O Hf O Hf Hf Hf O O O O O O O Hf O O Hf O O Hf O Hf O O O Hf Hf O Hf O O O O O O O O Hf Hf O O Ga O O O Ga O O O O O Ga Ga Ga Sn Sn O Ga O O O", "tags": "100111011010110110000010100110101110001000001010011100100010110000110111221221111112122221112211212222122111121212221111221121111111212112222121111111111111111111111", "positions_angstrom": [[6.546, 1.333, 11.565], [8.244, 7.063, 5.204], [1.873, 1.411, 7.023], [2.067, 3.495, 11.361], [7.768, 4.936, 15.487], [2.366, 6.3, 10.221], [1.326, 9.439, 7.292], [6.2, 5.299, 10.294], [10.015, 2.687, 9.686], [7.905, 9.722, 8.499], [8.613, 2.852, 12.966], [9.821, 8.393, 6.482], [4.06, 5.718, 12.438], [0.403, 1.483, 12.907], [4.308, 3.884, 6.412], [4.567, 10.408, 10.726], [3.311, 3.953, 10.448], [9.495, 9.501, 8.829], [7.973, 9.884, 5.288], [5.726, 4.216, 5.689], [7.394, 2.097, 5.556], [3.8, 10.243, 7.517], [2.349, 10.246, 12.244], [7.485, 3.846, 7.605], [7.362, 5.857, 9.338], [7.238, 3.66, 5.993], [0.405, 1.994, 6.772], [9.344, 1.629, 10.752], [5.785, 3.732, 10.008], [1.698, 5.361, 7.759], [3.717, 6.588, 11.079], [2.68, 9.256, 8.14], [0.973, 2.977, 10.305], [3.218, 9.608, 11.053], [8.562, 0.298, 13.171], [7.784, 0.582, 7.618], [1.443, 4.853, 6.228], [3.001, 4.612, 5.718], [5.67, 3.909, 13.781], [8.394, 4.509, 5.214], [8.338, 4.94, 8.463], [3.43, 1.327, 7.413], [1.965, 6.646, 8.698], [0.536, 7.417, 8.755], [6.146, 10.317, 11.093], [4.382, 4.26, 8.016], [9.232, 4.102, 9.536], [0.031, 8.687, 7.885], [7.431, 8.528, 7.461], [2.347, 9.616, 9.69], [6.337, 9.16, 12.19], [5.926, 6.629, 14.022], [0.649, 3.451, 6.136], [0.347, 5.81, 5.425], [7.007, 9.866, 9.8], [4.195, 2.248, 6.325], [9.213, 5.822, 5.74], [9.158, 5.789, 7.367], [5.552, 5.396, 13.055], [9.852, 1.128, 5.892], [3.595, 8.119, 11.558], [1.978, 1.101, 13.019], [8.248, 0.815, 6.065], [3.086, 7.684, 8.079], [8.273, 8.459, 6.045], [10.147, 2.132, 8.168], [1.29, 4.875, 13.922], [4.331, 3.369, 9.356], [3.798, 1.894, 8.885], [9.37, 1.496, 12.385], [7.006, 8.952, 14.986], [4.968, 6.331, 10.088], [8.988, 0.781, 21.354], [5.065, 9.618, 22.055], [9.133, 2.458, 18.278], [3.791, 2.475, 23.253], [5.264, 5.939, 21.743], [4.19, 5.73, 19.379], [9.339, 7.613, 20.779], [2.768, 4.217, 19.476], [4.289, 2.57, 19.523], [4.127, 0.239, 17.18], [1.543, 7.812, 16.633], [2.684, 7.501, 22.999], [2.186, 3.735, 14.594], [0.896, 4.151, 21.56], [5.158, 2.405, 21.712], [7.618, 0.739, 22.891], [0.227, 6.148, 21.542], [7.363, 9.246, 19.045], [6.88, 1.822, 19.253], [8.205, 0.494, 18.355], [2.444, 4.154, 22.862], [3.245, 9.456, 23.448], [8.774, 3.606, 21.016], [6.986, 6.706, 20.677], [-0.174, 2.35, 21.82], [0.603, 9.301, 17.867], [5.864, 7.887, 22.544], [6.713, 5.726, 23.24], [3.65, 4.059, 21.217], [6.179, 4.124, 21.336], [1.712, 6.321, 14.612], [8.578, 9.26, 22.853], [0.99, 8.096, 22.09], [7.212, 6.869, 15.53], [0.27, 4.82, 17.152], [5.557, 9.168, 17.908], [7.802, 3.648, 19.163], [7.839, 7.36, 22.414], [6.279, 3.689, 17.638], [8.987, 2.408, 23.372], [1.127, 0.754, 17.282], [1.313, 2.484, 23.425], [1.415, 5.91, 23.304], [0.968, 0.492, 21.884], [9.85, 10.022, 19.302], [8.132, 7.309, 18.985], [2.362, 0.986, 14.605], [4.248, 5.548, 15.814], [10.076, 9.589, 21.291], [3.718, 7.528, 21.341], [9.215, -0.146, 16.557], [5.234, 1.921, 17.99], [6.002, 10.296, 23.63], [3.289, 7.316, 15.669], [1.701, 8.821, 19.337], [1.091, 2.849, 19.54], [6.557, 0.368, 17.247], [3.242, 7.513, 19.361], [0.582, 2.866, 17.654], [9.073, 7.435, 15.06], [7.75, 4.052, 22.738], [4.006, 7.869, 17.448], [6.281, 0.677, 21.326], [1.646, 6.04, 19.956], [9.754, 7.652, 17.73], [6.512, 2.491, 23.221], [9.143, 5.784, 22.75], [3.668, 0.679, 21.377], [3.869, 5.767, 23.262], [0.087, 6.45, 16.166], [2.544, 0.875, 23.023], [0.308, 9.717, 14.605], [4.638, 2.597, 15.965], [10.951, 0.765, 15.565], [6.635, 5.347, 11.849], [8.34, 5.414, 18.569], [2.725, 2.305, 12.249], [5.6, 9.282, 13.811], [10.229, 4.922, 14.405], [2.596, 3.566, 17.526], [6.718, 7.435, 17.365], [5.275, 0.665, 14.041], [1.419, 4.645, 12.31], [9.027, 3.524, 14.782], [3.349, 3.977, 15.929], [6.292, 3.761, 15.808], [6.62, 2.058, 13.377], [8.893, 9.498, 14.744], [7.412, 2.389, 15.18], [4.022, 0.729, 15.429], [4.768, 9.012, 19.686], [10.27, 2.453, 15.65], [4.113, 8.85, 14.753]]}, "run_times": ["melt and quench of 2 cells with the learned potential PET-MAD, 64 runs (165 atoms): 4,170 to 7,216 s each on 4 vCPUs (AMD EPYC).", "r²SCAN relaxation, 128 runs (165 atoms): 129 to 1,462 s each on 16 vCPUs (AMD EPYC, Intel Xeon).", "HSE06 single point, 4 runs (165 atoms): 573 to 1,313 s each on 16 vCPUs (AMD EPYC, Intel Xeon)."]}